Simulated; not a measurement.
{"material": "amorphous AlBO₃ on GaN", "family": "amorphous insulators on GaN and silicon carbide", "design": {"channel": "GaN", "host": "Al", "guest": "B", "share": 0.5, "nitrogen": 0}, "what": "one periodic stack of amorphous AlBO₃ and GaN(0001), with two interfaces", "formula": "Al27Ga120B27H18N120O90", "method": "Quenched from the melt with the learned potential PET-MAD, and partly relaxed in r²SCAN with the channel's inner planes held. The barriers use this stack's line-up, HSE06 edges for the channel, and dielectric-dependent PBE0 edges for the vibrating glass. The channel is two mirrored halves, whose backs are capped with hydrogen and face each other across a gap.", "check_against_measurements": {"summary": "Barriers for holes were compared with 18 photoemission values from three groups, mostly of simple oxides on GaN. A change of insulator within one group's values was 0.63 eV off, against 1.03 eV for predicting no change, but among the metal oxides alone it was hardly better than predicting no change. Barriers for electrons failed the same check (1.6 eV off, no better than no change), and oxynitrides, the interface's own dipole and the other properties are unchecked.", "properties": {"barrier for holes": {"bar": "missed, with an error in a change of 0.63 eV, where 0.5 was allowed and predicting no change gives 1.03", "least_change_taken_as_resolved": "0.65 eV"}}, "failed": {"barrier for electrons": "an error in a change of 1.63 eV, against a bar of 0.50 and 1.60 for predicting no change"}}, "known_limit": "Against 12 measured cases on GaN and SiC, ten of this method's conduction edges were within about 0.8 eV, as often high as low. MgO's was about 3 eV too low, and that of an oxide of Al and Ti 1.5 eV too high. So a change in the barrier for electrons between insulators was no better than predicting none.", "caveats": ["By our own rule, a cell is partly crystallised if its cations' strongest Bragg peak is over half a perfect crystal's. Glassy ones have 0.15 to 0.4 of it, and some lie between.", "The hybrid's gaps of these glasses can miss those of real films by about 2 eV either way. Silica's is 9.9 eV against a measured 8.9 (Afanas'ev and Stesmans, 2000), and MgO's barriers on GaN are 2.3 eV for holes and 0.1 for electrons, against a measured 1.2 and 2.8 (Supardan and colleagues, 2019)."], "against_photoemission": "This very pair wasn't compared. In the check's Al₂O₃ on GaN, the insulator's conduction edge over the channel's valence edge is 0.13 eV above the median of 3 series of measurements (whose values span 0.8 eV), and the barrier for holes is within 0.1 eV of the median of 2 series of measurements (whose values span 0.8 eV). In the check's Al₀.₆₄Ti₀.₃₆O₁.₆₈ on GaN, the insulator's conduction edge over the channel's valence edge is 1.55 eV above one group's measured value, and the barrier for holes is 0.66 eV above one group's measured value. This design may miss by another amount.", "quench_ps": 13.8, "partly_crystallised": false, "strongest_bragg_peak_of_the_cations": 0.154, "barriers_ev": {"electrons": 3.838, "holes": 1.494}, "r2scan_gap_at_one_k_point_ev": 1.307, "largest_force_left_ev_angstrom": 0.147, "structure_from_learned_potential": {"lattice_angstrom": [[9.567, 5.524, 0.0], [-9.567, 5.524, 0.0], [0.0, 0.0, 47.281]], "sites_fractional": [["Ga", 1.0, 0.4976, 0.5914], ["Ga", 0.1652, 0.8329, 0.5923], ["Ga", 0.0097, 0.0059, 0.5943], ["Ga", 0.1656, 0.3377, 0.5911], ["Ga", 0.3374, 0.669, 0.5908], ["Ga", 0.337, 0.1824, 0.592], ["Ga", 0.5033, 0.4947, 0.5974], ["Ga", 0.6584, 0.8352, 0.5936], ["Ga", 0.4953, 0.0051, 0.5937], ["Ga", 0.6715, 0.3352, 0.592], ["Ga", 0.8301, 0.6662, 0.5911], ["Ga", 0.8333, 0.1639, 0.5944], ["N", 0.1674, 0.6669, 0.5796], ["N", 0.3284, 0.0056, 0.5805], ["N", 0.1648, 0.1705, 0.5781], ["N", 0.339, 0.5001, 0.5804], ["N", 0.499, 0.8421, 0.5786], ["N", 0.5103, 0.3397, 0.5786], ["N", 0.6643, 0.6714, 0.5803], ["N", 0.8353, 0.9974, 0.5823], ["N", 0.6678, 0.1647, 0.5804], ["N", 0.8366, 0.5029, 0.5787], ["N", 0.9988, 0.8352, 0.5801], ["N", 0.9947, 0.3308, 0.5789], ["Ga", 0.1668, 0.6667, 0.5381], ["Ga", 0.333, 0.0011, 0.5387], ["Ga", 0.1662, 0.1667, 0.5377], ["Ga", 0.3353, 0.4995, 0.5388], ["Ga", 0.5004, 0.8351, 0.5379], ["Ga", 0.5017, 0.3353, 0.5381], ["Ga", 0.6653, 0.6669, 0.5389], ["Ga", 0.8338, 0.9993, 0.5394], ["Ga", 0.6669, 0.1661, 0.5387], ["Ga", 0.8335, 0.5001, 0.5378], ["Ga", 0.9997, 0.8341, 0.5384], ["Ga", 0.9989, 0.3325, 0.5379], ["N", 0.0, 0.5, 0.525], ["N", 0.1667, 0.8333, 0.525], ["N", 0.0, 0.0, 0.525], ["N", 0.1667, 0.3333, 0.525], ["N", 0.3333, 0.6667, 0.525], ["N", 0.3333, 0.1667, 0.525], ["N", 0.5, 0.5, 0.525], ["N", 0.6667, 0.8333, 0.525], ["N", 0.5, 0.0, 0.525], ["N", 0.6667, 0.3333, 0.525], ["N", 0.8333, 0.6667, 0.525], ["N", 0.8333, 0.1667, 0.525], ["Ga", 0.0, 0.5, 0.4836], ["Ga", 0.1667, 0.8333, 0.4836], ["Ga", 0.0, 0.0, 0.4836], ["Ga", 0.1667, 0.3333, 0.4836], ["Ga", 0.3333, 0.6667, 0.4836], ["Ga", 0.3333, 0.1667, 0.4836], ["Ga", 0.5, 0.5, 0.4836], ["Ga", 0.6667, 0.8333, 0.4836], ["Ga", 0.5, 0.0, 0.4836], ["Ga", 0.6667, 0.3333, 0.4836], ["Ga", 0.8333, 0.6667, 0.4836], ["Ga", 0.8333, 0.1667, 0.4836], ["N", 0.1667, 0.6667, 0.47], ["N", 0.3333, 1.0, 0.47], ["N", 0.1667, 0.1667, 0.47], ["N", 0.3333, 0.5, 0.47], ["N", 0.5, 0.8333, 0.47], ["N", 0.5, 0.3333, 0.47], ["N", 0.6667, 0.6667, 0.47], ["N", 0.8333, 1.0, 0.47], ["N", 0.6667, 0.1667, 0.47], ["N", 0.8333, 0.5, 0.47], ["N", 0.0, 0.8333, 0.47], ["N", 1.0, 0.3333, 0.47], ["Ga", 0.1667, 0.6667, 0.4286], ["Ga", 0.3333, 1.0, 0.4286], ["Ga", 0.1667, 0.1667, 0.4286], ["Ga", 0.3333, 0.5, 0.4286], ["Ga", 0.5, 0.8333, 0.4286], ["Ga", 0.5, 0.3333, 0.4286], ["Ga", 0.6667, 0.6667, 0.4286], ["Ga", 0.8333, 1.0, 0.4286], ["Ga", 0.6667, 0.1667, 0.4286], ["Ga", 0.8333, 0.5, 0.4286], ["Ga", 0.0, 0.8333, 0.4286], ["Ga", 1.0, 0.3333, 0.4286], ["N", 0.0, 0.5, 0.4151], ["N", 0.1667, 0.8333, 0.4151], ["N", 0.0, 0.0, 0.4151], ["N", 0.1667, 0.3333, 0.4151], ["N", 0.3333, 0.6667, 0.4151], ["N", 0.3333, 0.1667, 0.4151], ["N", 0.5, 0.5, 0.4151], ["N", 0.6667, 0.8333, 0.4151], ["N", 0.5, 0.0, 0.4151], ["N", 0.6667, 0.3333, 0.4151], ["N", 0.8333, 0.6667, 0.4151], ["N", 0.8333, 0.1667, 0.4151], ["Ga", 0.0, 0.5, 0.3737], ["Ga", 0.1667, 0.8333, 0.3737], ["Ga", 0.0, 0.0, 0.3737], ["Ga", 0.1667, 0.3333, 0.3737], ["Ga", 0.3333, 0.6667, 0.3737], ["Ga", 0.3333, 0.1667, 0.3737], ["Ga", 0.5, 0.5, 0.3737], ["Ga", 0.6667, 0.8333, 0.3737], ["Ga", 0.5, 0.0, 0.3737], ["Ga", 0.6667, 0.3333, 0.3737], ["Ga", 0.8333, 0.6667, 0.3737], ["Ga", 0.8333, 0.1667, 0.3737], ["N", 0.1667, 0.6667, 0.3602], ["N", 0.3333, 1.0, 0.3602], ["N", 0.1667, 0.1667, 0.3602], ["N", 0.3333, 0.5, 0.3602], ["N", 0.5, 0.8333, 0.3602], ["N", 0.5, 0.3333, 0.3602], ["N", 0.6667, 0.6667, 0.3602], ["N", 0.8333, 1.0, 0.3602], ["N", 0.6667, 0.1667, 0.3602], ["N", 0.8333, 0.5, 0.3602], ["N", 0.0, 0.8333, 0.3602], ["N", 1.0, 0.3333, 0.3602], ["H", 0.3333, 1.0, 0.3386], ["H", 0.1667, 0.1667, 0.3386], ["H", 0.3333, 0.5, 0.3386], ["H", 0.5, 0.8333, 0.3386], ["H", 0.6667, 0.6667, 0.3386], ["H", 0.6667, 0.1667, 0.3386], ["H", 0.8333, 0.5, 0.3386], ["H", 0.0, 0.8333, 0.3386], ["H", 1.0, 0.3333, 0.3386], ["Ga", 0.004, 0.5019, 0.0027], ["Ga", 0.1732, 0.8315, 0.0026], ["Ga", 0.9936, 0.9953, 0.0006], ["Ga", 0.1635, 0.3281, 0.0], ["Ga", 0.3391, 0.6646, 0.9997], ["Ga", 0.3287, 0.1594, 1.0], ["Ga", 0.4974, 0.4963, 0.9983], ["Ga", 0.6637, 0.8251, 0.9955], ["Ga", 0.5045, 0.0026, 0.0003], ["Ga", 0.6765, 0.3426, 0.9981], ["Ga", 0.8412, 0.6711, 0.0], ["Ga", 0.8241, 0.1634, 0.9994], ["N", 0.1732, 0.6652, 0.0147], ["N", 0.3372, 0.0006, 0.0142], ["N", 0.1631, 0.1617, 0.0137], ["N", 0.3315, 0.4954, 0.0135], ["N", 0.5016, 0.8332, 0.0128], ["N", 0.5006, 0.3302, 0.0111], ["N", 0.6682, 0.6616, 0.0122], ["N", 0.8245, 0.9971, 0.0123], ["N", 0.6669, 0.1735, 0.0141], ["N", 0.8386, 0.505, 0.0145], ["N", 0.0068, 0.8344, 0.0145], ["N", 0.9962, 0.3277, 0.0128], ["Ga", 0.1683, 0.6666, 0.0556], ["Ga", 0.3346, 0.0007, 0.0552], ["Ga", 0.1661, 0.1657, 0.0549], ["Ga", 0.3333, 0.4996, 0.0547], ["Ga", 0.5008, 0.8334, 0.0541], ["Ga", 0.5008, 0.3333, 0.0538], ["Ga", 0.6668, 0.6664, 0.0539], ["Ga", 0.8308, 0.9991, 0.0541], ["Ga", 0.6669, 0.1682, 0.0549], ["Ga", 0.8333, 0.5007, 0.0552], ["Ga", 0.0005, 0.8332, 0.0553], ["Ga", 0.9992, 0.3316, 0.0547], ["N", 0.0, 0.5, 0.0685], ["N", 0.1667, 0.8333, 0.0685], ["N", 0.0, 0.0, 0.0685], ["N", 0.1667, 0.3333, 0.0685], ["N", 0.3333, 0.6667, 0.0685], ["N", 0.3333, 0.1667, 0.0685], ["N", 0.5, 0.5, 0.0685], ["N", 0.6667, 0.8333, 0.0685], ["N", 0.5, 0.0, 0.0685], ["N", 0.6667, 0.3333, 0.0685], ["N", 0.8333, 0.6667, 0.0685], ["N", 0.8333, 0.1667, 0.0685], ["Ga", 0.0, 0.5, 0.1099], ["Ga", 0.1667, 0.8333, 0.1099], ["Ga", 0.0, 0.0, 0.1099], ["Ga", 0.1667, 0.3333, 0.1099], ["Ga", 0.3333, 0.6667, 0.1099], ["Ga", 0.3333, 0.1667, 0.1099], ["Ga", 0.5, 0.5, 0.1099], ["Ga", 0.6667, 0.8333, 0.1099], ["Ga", 0.5, 0.0, 0.1099], ["Ga", 0.6667, 0.3333, 0.1099], ["Ga", 0.8333, 0.6667, 0.1099], ["Ga", 0.8333, 0.1667, 0.1099], ["N", 0.1667, 0.6667, 0.1234], ["N", 0.3333, 1.0, 0.1234], ["N", 0.1667, 0.1667, 0.1234], ["N", 0.3333, 0.5, 0.1234], ["N", 0.5, 0.8333, 0.1234], ["N", 0.5, 0.3333, 0.1234], ["N", 0.6667, 0.6667, 0.1234], ["N", 0.8333, 1.0, 0.1234], ["N", 0.6667, 0.1667, 0.1234], ["N", 0.8333, 0.5, 0.1234], ["N", 0.0, 0.8333, 0.1234], ["N", 1.0, 0.3333, 0.1234], ["Ga", 0.1667, 0.6667, 0.1648], ["Ga", 0.3333, 1.0, 0.1648], ["Ga", 0.1667, 0.1667, 0.1648], ["Ga", 0.3333, 0.5, 0.1648], ["Ga", 0.5, 0.8333, 0.1648], ["Ga", 0.5, 0.3333, 0.1648], ["Ga", 0.6667, 0.6667, 0.1648], ["Ga", 0.8333, 1.0, 0.1648], ["Ga", 0.6667, 0.1667, 0.1648], ["Ga", 0.8333, 0.5, 0.1648], ["Ga", 0.0, 0.8333, 0.1648], ["Ga", 1.0, 0.3333, 0.1648], ["N", 0.0, 0.5, 0.1783], ["N", 0.1667, 0.8333, 0.1783], ["N", 0.0, 0.0, 0.1783], ["N", 0.1667, 0.3333, 0.1783], ["N", 0.3333, 0.6667, 0.1783], ["N", 0.3333, 0.1667, 0.1783], ["N", 0.5, 0.5, 0.1783], ["N", 0.6667, 0.8333, 0.1783], ["N", 0.5, 0.0, 0.1783], ["N", 0.6667, 0.3333, 0.1783], ["N", 0.8333, 0.6667, 0.1783], ["N", 0.8333, 0.1667, 0.1783], ["Ga", 0.0, 0.5, 0.2197], ["Ga", 0.1667, 0.8333, 0.2197], ["Ga", 0.0, 0.0, 0.2197], ["Ga", 0.1667, 0.3333, 0.2197], ["Ga", 0.3333, 0.6667, 0.2197], ["Ga", 0.3333, 0.1667, 0.2197], ["Ga", 0.5, 0.5, 0.2197], ["Ga", 0.6667, 0.8333, 0.2197], ["Ga", 0.5, 0.0, 0.2197], ["Ga", 0.6667, 0.3333, 0.2197], ["Ga", 0.8333, 0.6667, 0.2197], ["Ga", 0.8333, 0.1667, 0.2197], ["N", 0.1667, 0.6667, 0.2333], ["N", 0.3333, 1.0, 0.2333], ["N", 0.1667, 0.1667, 0.2333], ["N", 0.3333, 0.5, 0.2333], ["N", 0.5, 0.8333, 0.2333], ["N", 0.5, 0.3333, 0.2333], ["N", 0.6667, 0.6667, 0.2333], ["N", 0.8333, 1.0, 0.2333], ["N", 0.6667, 0.1667, 0.2333], ["N", 0.8333, 0.5, 0.2333], ["N", 0.0, 0.8333, 0.2333], ["N", 1.0, 0.3333, 0.2333], ["H", 0.3333, 1.0, 0.2548], ["H", 0.1667, 0.1667, 0.2548], ["H", 0.3333, 0.5, 0.2548], ["H", 0.5, 0.8333, 0.2548], ["H", 0.6667, 0.6667, 0.2548], ["H", 0.6667, 0.1667, 0.2548], ["H", 0.8333, 0.5, 0.2548], ["H", 0.0, 0.8333, 0.2548], ["H", 1.0, 0.3333, 0.2548], ["B", 0.9248, 0.5725, 0.795], ["O", 0.9049, 0.4312, 0.7969], ["O", 0.1613, 0.2895, 0.9615], ["O", 0.5899, 0.5569, 0.6323], ["B", 0.4434, 0.0932, 0.6521], ["B", 0.1963, 0.3553, 0.6943], ["O", 0.2149, 0.3158, 0.9156], ["O", 0.5096, 0.8172, 0.8535], ["Al", 0.7399, 0.9984, 0.6573], ["O", 0.8437, 0.5971, 0.8125], ["Al", 0.8121, 0.5583, 0.8484], ["O", 0.3072, 0.8408, 0.8607], ["Al", 0.796, 0.5447, 0.9368], ["O", 0.1345, 0.4636, 0.878], ["O", 0.5247, 0.3977, 0.7028], ["O", 0.6537, 0.5489, 0.8627], ["O", 0.3634, 0.7888, 0.8155], ["O", 0.3155, 0.0658, 0.6638], ["O", 0.8457, 0.1538, 0.6345], ["O", 0.6624, 0.1412, 0.847], ["Al", 0.1382, 0.9412, 0.6537], ["B", 0.9563, 0.8411, 0.9511], ["Al", 0.3971, 0.2393, 0.6871], ["Al", 0.6241, 0.6346, 0.8925], ["B", 0.6127, 0.9254, 0.7655], ["O", 0.0895, 0.0442, 0.6325], ["O", 0.6913, 0.7622, 0.7116], ["O", 0.7829, 0.1852, 0.9603], ["O", 0.9622, 0.061, 0.8225], ["O", 0.0752, 0.5366, 0.7184], ["O", 0.8907, 0.6968, 0.9603], ["O", 0.5285, 0.036, 0.9622], ["O", 0.215, 0.8912, 0.7411], ["O", 0.7024, 0.9266, 0.7849], ["O", 0.8022, 0.8937, 0.6694], ["B", 0.5958, 0.7453, 0.7314], ["O", 0.1693, 0.2651, 0.8069], ["O", 0.9247, 0.9276, 0.9655], ["Al", 0.7914, 0.2778, 0.8235], ["O", 0.3197, 0.6385, 0.9593], ["B", 0.626, 0.2315, 0.8553], ["O", 0.9887, 0.1148, 0.764], ["O", 0.2396, 0.254, 0.68], ["O", 0.704, 0.3667, 0.8428], ["O", 0.3307, 0.5616, 0.8221], ["O", 0.0582, 0.3309, 0.6823], ["Al", 0.3354, 0.4093, 0.8174], ["O", 0.2312, 0.6596, 0.6799], ["O", 0.5894, 0.8597, 0.7402], ["B", 0.741, 0.7746, 0.6852], ["O", 0.8712, 0.2163, 0.7969], ["B", 0.3924, 0.8177, 0.844], ["O", 0.8372, 0.2486, 0.7191], ["O", 0.4015, 0.6758, 0.7776], ["O", 0.0285, 0.5152, 0.9638], ["O", 0.468, 0.727, 0.6726], ["O", 0.4773, 0.3666, 0.8154], ["B", 0.5558, 0.8253, 0.8812], ["O", 0.0877, 0.2591, 0.8533], ["O", 0.0119, 0.6425, 0.6815], ["B", 0.7719, 0.202, 0.6946], ["O", 0.6408, 0.2289, 0.7951], ["Al", 0.5153, 0.3796, 0.8537], ["O", 0.161, 0.3256, 0.7242], ["O", 0.3624, 0.3932, 0.8578], ["O", 0.7972, 0.3086, 0.6721], ["B", 0.4802, 0.755, 0.6444], ["O", 0.5475, 0.0045, 0.7689], ["B", 0.1152, 0.3081, 0.9353], ["Al", 0.2298, 0.9693, 0.9418], ["Al", 0.4883, 0.1701, 0.9081], ["O", 0.1819, 0.6885, 0.9121], ["O", 0.3386, 0.4354, 0.773], ["Al", 0.046, 0.787, 0.7533], ["O", 0.5654, 0.3793, 0.7535], ["O", 0.4677, 0.0254, 0.6319], ["O", 0.5138, 0.2224, 0.8703], ["Al", 0.1788, 0.6622, 0.9492], ["B", 0.948, 0.3461, 0.7841], ["O", 0.5453, 0.2138, 0.6661], ["B", 0.0571, 0.0386, 0.7625], ["B", 0.1111, 0.6088, 0.6951], ["O", 0.001, 0.4897, 0.6319], ["O", 0.214, 0.8273, 0.9638], ["O", 0.3096, 0.494, 0.688], ["O", 0.0375, 0.8676, 0.6826], ["B", 0.9922, 0.75, 0.6978], ["O", 0.1987, 0.1348, 0.7573], ["O", 0.839, 0.6395, 0.6312], ["O", 0.0562, 0.8873, 0.9311], ["B", 0.5116, 0.3338, 0.7278], ["Al", 0.3354, 0.3, 0.942], ["Al", 0.886, 0.3633, 0.9438], ["O", 0.6406, 0.1775, 0.9221], ["O", 0.3528, 0.2797, 0.6248], ["B", 0.0686, 0.1883, 0.8278], ["Al", 0.9809, 0.3281, 0.6494], ["Al", 0.9922, 0.6365, 0.6446], ["O", 0.7063, 0.3436, 0.6299], ["O", 0.6049, 0.7604, 0.9605], ["Al", 0.4666, 0.6264, 0.9432], ["O", 0.1223, 0.3206, 0.6296], ["O", 0.444, 0.2907, 0.9172], ["Al", 0.1663, 0.289, 0.7634], ["Al", 0.1983, 0.2273, 0.6435], ["O", 0.3682, 0.6779, 0.6282], ["O", 0.0143, 0.6525, 0.7757], ["O", 0.962, 0.6179, 0.867], ["O", 0.9961, 0.904, 0.767], ["B", 0.541, 0.1065, 0.7819], ["O", 0.6099, 0.864, 0.6328], ["B", 0.7125, 0.6142, 0.6459], ["O", 0.4432, 0.4657, 0.9601], ["O", 0.0081, 0.3222, 0.9283], ["Al", 0.331, 0.8431, 0.8967], ["O", 0.7438, 0.4004, 0.9608], ["O", 0.7328, 0.6555, 0.6731], ["O", 0.9418, 0.7155, 0.723], ["O", 0.9345, 0.3529, 0.8483], ["O", 0.4218, 0.1207, 0.7786], ["O", 0.0443, 0.3727, 0.7638], ["O", 0.8964, 0.4834, 0.9168], ["B", 0.6857, 0.2909, 0.6556], ["Al", 0.0356, 0.5591, 0.8908], ["O", 0.439, 0.5675, 0.9059], ["B", 0.363, 0.6732, 0.8055], ["O", 0.6956, 0.5937, 0.9197], ["Al", 0.8678, 0.0523, 0.7927], ["Al", 0.5347, 0.3086, 0.7869], ["Al", 0.2876, 0.437, 0.8866], ["O", 0.6953, 0.071, 0.6848], ["B", 0.4132, 0.5741, 0.7637], ["B", 0.0449, 0.3543, 0.8591], ["B", 0.645, 0.126, 0.948], ["Al", 0.0165, 0.3615, 0.7244], ["O", 0.4121, 0.1819, 0.7223], ["O", 0.3415, 0.995, 0.9128], ["O", 0.1258, 0.8034, 0.6316], ["O", 0.5024, 0.6123, 0.7411], ["O", 0.6634, 0.8016, 0.885], ["O", 0.485, 0.8429, 0.9032], ["Al", 0.3074, 0.0616, 0.7489], ["O", 0.2921, 0.1323, 0.9606], ["B", 0.3332, 0.6209, 0.6811]]}, "structure_after_r2scan": {"lattice_angstrom": [[9.567, 5.524, 0.0], [-9.567, 5.524, 0.0], [0.0, 0.0, 47.281]], "sites_fractional": [["Ga", 0.0001, 0.4954, 0.5921], ["Ga", 0.1658, 0.8309, 0.593], ["Ga", 0.0107, 0.0039, 0.5948], ["Ga", 0.1659, 0.3355, 0.5918], ["Ga", 0.338, 0.6669, 0.5916], ["Ga", 0.3377, 0.1806, 0.5926], ["Ga", 0.5056, 0.4957, 0.5971], ["Ga", 0.6592, 0.8341, 0.5941], ["Ga", 0.4953, 0.003, 0.5942], ["Ga", 0.6714, 0.3332, 0.5929], ["Ga", 0.831, 0.6648, 0.592], ["Ga", 0.8335, 0.1617, 0.5951], ["N", 0.1679, 0.665, 0.58], ["N", 0.3288, 0.0038, 0.5808], ["N", 0.1656, 0.1688, 0.5784], ["N", 0.3391, 0.498, 0.5805], ["N", 0.4995, 0.8404, 0.579], ["N", 0.5107, 0.3385, 0.579], ["N", 0.6667, 0.6716, 0.5804], ["N", 0.8361, 0.9962, 0.5825], ["N", 0.6681, 0.1632, 0.5808], ["N", 0.8367, 0.5011, 0.5791], ["N", 0.9996, 0.8334, 0.5804], ["N", 0.9951, 0.3291, 0.5793], ["Ga", 0.1668, 0.6665, 0.5384], ["Ga", 0.3329, 0.001, 0.5389], ["Ga", 0.1663, 0.1666, 0.538], ["Ga", 0.3352, 0.4992, 0.5389], ["Ga", 0.5004, 0.835, 0.5382], ["Ga", 0.5018, 0.3351, 0.5384], ["Ga", 0.6659, 0.6672, 0.539], ["Ga", 0.8339, 0.9993, 0.5396], ["Ga", 0.6669, 0.166, 0.539], ["Ga", 0.8334, 0.4999, 0.5382], ["Ga", 0.9997, 0.8339, 0.5387], ["Ga", 0.9989, 0.3323, 0.5382], ["N", 0.0, 0.5, 0.525], ["N", 0.1667, 0.8333, 0.525], ["N", 0.0, 0.0, 0.525], ["N", 0.1667, 0.3333, 0.525], ["N", 0.3333, 0.6667, 0.525], ["N", 0.3333, 0.1667, 0.525], ["N", 0.5, 0.5, 0.525], ["N", 0.6667, 0.8333, 0.525], ["N", 0.5, 0.0, 0.525], ["N", 0.6667, 0.3333, 0.525], ["N", 0.8333, 0.6667, 0.525], ["N", 0.8333, 0.1667, 0.525], ["Ga", 0.0, 0.5, 0.4836], ["Ga", 0.1667, 0.8333, 0.4836], ["Ga", 0.0, 0.0, 0.4836], ["Ga", 0.1667, 0.3333, 0.4836], ["Ga", 0.3333, 0.6667, 0.4836], ["Ga", 0.3333, 0.1667, 0.4836], ["Ga", 0.5, 0.5, 0.4836], ["Ga", 0.6667, 0.8333, 0.4836], ["Ga", 0.5, 0.0, 0.4836], ["Ga", 0.6667, 0.3333, 0.4836], ["Ga", 0.8333, 0.6667, 0.4836], ["Ga", 0.8333, 0.1667, 0.4836], ["N", 0.1667, 0.6667, 0.47], ["N", 0.3333, 1.0, 0.47], ["N", 0.1667, 0.1667, 0.47], ["N", 0.3333, 0.5, 0.47], ["N", 0.5, 0.8333, 0.47], ["N", 0.5, 0.3333, 0.47], ["N", 0.6667, 0.6667, 0.47], ["N", 0.8333, 1.0, 0.47], ["N", 0.6667, 0.1667, 0.47], ["N", 0.8333, 0.5, 0.47], ["N", 0.0, 0.8333, 0.47], ["N", 1.0, 0.3333, 0.47], ["Ga", 0.1667, 0.6667, 0.4286], ["Ga", 0.3333, 1.0, 0.4286], ["Ga", 0.1667, 0.1667, 0.4286], ["Ga", 0.3333, 0.5, 0.4286], ["Ga", 0.5, 0.8333, 0.4286], ["Ga", 0.5, 0.3333, 0.4286], ["Ga", 0.6667, 0.6667, 0.4286], ["Ga", 0.8333, 1.0, 0.4286], ["Ga", 0.6667, 0.1667, 0.4286], ["Ga", 0.8333, 0.5, 0.4286], ["Ga", 0.0, 0.8333, 0.4286], ["Ga", 1.0, 0.3333, 0.4286], ["N", 0.0, 0.5, 0.4151], ["N", 0.1667, 0.8333, 0.4151], ["N", 0.0, 0.0, 0.4151], ["N", 0.1667, 0.3333, 0.4151], ["N", 0.3333, 0.6667, 0.4151], ["N", 0.3333, 0.1667, 0.4151], ["N", 0.5, 0.5, 0.4151], ["N", 0.6667, 0.8333, 0.4151], ["N", 0.5, 0.0, 0.4151], ["N", 0.6667, 0.3333, 0.4151], ["N", 0.8333, 0.6667, 0.4151], ["N", 0.8333, 0.1667, 0.4151], ["Ga", 0.0, 0.5, 0.3737], ["Ga", 0.1667, 0.8333, 0.3737], ["Ga", 0.0, 0.0, 0.3737], ["Ga", 0.1667, 0.3333, 0.3737], ["Ga", 0.3333, 0.6667, 0.3737], ["Ga", 0.3333, 0.1667, 0.3737], ["Ga", 0.5, 0.5, 0.3737], ["Ga", 0.6667, 0.8333, 0.3737], ["Ga", 0.5, 0.0, 0.3737], ["Ga", 0.6667, 0.3333, 0.3737], ["Ga", 0.8333, 0.6667, 0.3737], ["Ga", 0.8333, 0.1667, 0.3737], ["N", 0.1667, 0.6667, 0.3602], ["N", 0.3333, 1.0, 0.3602], ["N", 0.1667, 0.1667, 0.3602], ["N", 0.3333, 0.5, 0.3602], ["N", 0.5, 0.8333, 0.3602], ["N", 0.5, 0.3333, 0.3602], ["N", 0.6667, 0.6667, 0.3602], ["N", 0.8333, 1.0, 0.3602], ["N", 0.6667, 0.1667, 0.3602], ["N", 0.8333, 0.5, 0.3602], ["N", 0.0, 0.8333, 0.3602], ["N", 1.0, 0.3333, 0.3602], ["H", 0.3333, 1.0, 0.3386], ["H", 0.1667, 0.1667, 0.3386], ["H", 0.3333, 0.5, 0.3386], ["H", 0.5, 0.8333, 0.3386], ["H", 0.6667, 0.6667, 0.3386], ["H", 0.6667, 0.1667, 0.3386], ["H", 0.8333, 0.5, 0.3386], ["H", 0.0, 0.8333, 0.3386], ["H", 1.0, 0.3333, 0.3386], ["Ga", 0.0023, 0.5022, 0.0026], ["Ga", 0.1715, 0.8322, 0.0026], ["Ga", 0.9914, 0.9961, 0.0006], ["Ga", 0.162, 0.329, 0.0], ["Ga", 0.3372, 0.6654, 0.9995], ["Ga", 0.3265, 0.1594, 0.0], ["Ga", 0.4952, 0.4969, 0.9982], ["Ga", 0.6617, 0.8249, 0.9957], ["Ga", 0.5032, 0.003, 0.0005], ["Ga", 0.6744, 0.3433, 0.9981], ["Ga", 0.8393, 0.6711, 1.0], ["Ga", 0.8225, 0.1643, 0.9996], ["N", 0.1717, 0.6659, 0.0146], ["N", 0.3359, 0.001, 0.0142], ["N", 0.1614, 0.1625, 0.0138], ["N", 0.3298, 0.4964, 0.0135], ["N", 0.4999, 0.8336, 0.0129], ["N", 0.4985, 0.3306, 0.0112], ["N", 0.6668, 0.6616, 0.0123], ["N", 0.8228, 0.9978, 0.0124], ["N", 0.6654, 0.1744, 0.0143], ["N", 0.8373, 0.5055, 0.0145], ["N", 0.005, 0.8349, 0.0144], ["N", 0.9949, 0.3285, 0.0128], ["Ga", 0.1682, 0.6667, 0.0554], ["Ga", 0.3345, 0.0007, 0.0551], ["Ga", 0.1658, 0.1659, 0.0548], ["Ga", 0.3331, 0.4998, 0.0546], ["Ga", 0.5005, 0.8333, 0.0541], ["Ga", 0.5005, 0.3333, 0.0537], ["Ga", 0.6666, 0.6663, 0.0539], ["Ga", 0.8305, 0.9992, 0.0541], ["Ga", 0.6666, 0.1682, 0.0549], ["Ga", 0.8332, 0.5008, 0.0552], ["Ga", 0.0003, 0.8332, 0.0552], ["Ga", 0.9991, 0.3317, 0.0546], ["N", 0.0, 0.5, 0.0685], ["N", 0.1667, 0.8333, 0.0685], ["N", 0.0, 0.0, 0.0685], ["N", 0.1667, 0.3333, 0.0685], ["N", 0.3333, 0.6667, 0.0685], ["N", 0.3333, 0.1667, 0.0685], ["N", 0.5, 0.5, 0.0685], ["N", 0.6667, 0.8333, 0.0685], ["N", 0.5, 0.0, 0.0685], ["N", 0.6667, 0.3333, 0.0685], ["N", 0.8333, 0.6667, 0.0685], ["N", 0.8333, 0.1667, 0.0685], ["Ga", 0.0, 0.5, 0.1099], ["Ga", 0.1667, 0.8333, 0.1099], ["Ga", 0.0, 0.0, 0.1099], ["Ga", 0.1667, 0.3333, 0.1099], ["Ga", 0.3333, 0.6667, 0.1099], ["Ga", 0.3333, 0.1667, 0.1099], ["Ga", 0.5, 0.5, 0.1099], ["Ga", 0.6667, 0.8333, 0.1099], ["Ga", 0.5, 0.0, 0.1099], ["Ga", 0.6667, 0.3333, 0.1099], ["Ga", 0.8333, 0.6667, 0.1099], ["Ga", 0.8333, 0.1667, 0.1099], ["N", 0.1667, 0.6667, 0.1234], ["N", 0.3333, 1.0, 0.1234], ["N", 0.1667, 0.1667, 0.1234], ["N", 0.3333, 0.5, 0.1234], ["N", 0.5, 0.8333, 0.1234], ["N", 0.5, 0.3333, 0.1234], ["N", 0.6667, 0.6667, 0.1234], ["N", 0.8333, 1.0, 0.1234], ["N", 0.6667, 0.1667, 0.1234], ["N", 0.8333, 0.5, 0.1234], ["N", 0.0, 0.8333, 0.1234], ["N", 1.0, 0.3333, 0.1234], ["Ga", 0.1667, 0.6667, 0.1648], ["Ga", 0.3333, 1.0, 0.1648], ["Ga", 0.1667, 0.1667, 0.1648], ["Ga", 0.3333, 0.5, 0.1648], ["Ga", 0.5, 0.8333, 0.1648], ["Ga", 0.5, 0.3333, 0.1648], ["Ga", 0.6667, 0.6667, 0.1648], ["Ga", 0.8333, 1.0, 0.1648], ["Ga", 0.6667, 0.1667, 0.1648], ["Ga", 0.8333, 0.5, 0.1648], ["Ga", 0.0, 0.8333, 0.1648], ["Ga", 1.0, 0.3333, 0.1648], ["N", 0.0, 0.5, 0.1783], ["N", 0.1667, 0.8333, 0.1783], ["N", 0.0, 0.0, 0.1783], ["N", 0.1667, 0.3333, 0.1783], ["N", 0.3333, 0.6667, 0.1783], ["N", 0.3333, 0.1667, 0.1783], ["N", 0.5, 0.5, 0.1783], ["N", 0.6667, 0.8333, 0.1783], ["N", 0.5, 0.0, 0.1783], ["N", 0.6667, 0.3333, 0.1783], ["N", 0.8333, 0.6667, 0.1783], ["N", 0.8333, 0.1667, 0.1783], ["Ga", 0.0, 0.5, 0.2197], ["Ga", 0.1667, 0.8333, 0.2197], ["Ga", 0.0, 0.0, 0.2197], ["Ga", 0.1667, 0.3333, 0.2197], ["Ga", 0.3333, 0.6667, 0.2197], ["Ga", 0.3333, 0.1667, 0.2197], ["Ga", 0.5, 0.5, 0.2197], ["Ga", 0.6667, 0.8333, 0.2197], ["Ga", 0.5, 0.0, 0.2197], ["Ga", 0.6667, 0.3333, 0.2197], ["Ga", 0.8333, 0.6667, 0.2197], ["Ga", 0.8333, 0.1667, 0.2197], ["N", 0.1667, 0.6667, 0.2333], ["N", 0.3333, 1.0, 0.2333], ["N", 0.1667, 0.1667, 0.2333], ["N", 0.3333, 0.5, 0.2333], ["N", 0.5, 0.8333, 0.2333], ["N", 0.5, 0.3333, 0.2333], ["N", 0.6667, 0.6667, 0.2333], ["N", 0.8333, 1.0, 0.2333], ["N", 0.6667, 0.1667, 0.2333], ["N", 0.8333, 0.5, 0.2333], ["N", 0.0, 0.8333, 0.2333], ["N", 1.0, 0.3333, 0.2333], ["H", 0.3333, 1.0, 0.2548], ["H", 0.1667, 0.1667, 0.2548], ["H", 0.3333, 0.5, 0.2548], ["H", 0.5, 0.8333, 0.2548], ["H", 0.6667, 0.6667, 0.2548], ["H", 0.6667, 0.1667, 0.2548], ["H", 0.8333, 0.5, 0.2548], ["H", 0.0, 0.8333, 0.2548], ["H", 1.0, 0.3333, 0.2548], ["B", 0.9258, 0.5671, 0.7951], ["O", 0.9054, 0.4254, 0.7976], ["O", 0.1545, 0.2881, 0.9616], ["O", 0.59, 0.5533, 0.6322], ["B", 0.4428, 0.0861, 0.6528], ["B", 0.1946, 0.3478, 0.6952], ["O", 0.2093, 0.3127, 0.9157], ["O", 0.5044, 0.8202, 0.8533], ["Al", 0.7398, 0.9925, 0.6582], ["O", 0.8405, 0.5904, 0.8117], ["Al", 0.8089, 0.5593, 0.8478], ["O", 0.3001, 0.8414, 0.8605], ["Al", 0.7897, 0.5435, 0.9364], ["O", 0.1321, 0.4661, 0.8789], ["O", 0.5253, 0.3917, 0.7028], ["O", 0.6508, 0.5493, 0.8623], ["O", 0.3524, 0.7815, 0.8156], ["O", 0.3149, 0.0572, 0.6647], ["O", 0.8462, 0.1492, 0.6352], ["O", 0.6601, 0.1404, 0.8478], ["Al", 0.1373, 0.9352, 0.6544], ["B", 0.9487, 0.8393, 0.9509], ["Al", 0.396, 0.2326, 0.6877], ["Al", 0.6184, 0.6339, 0.8921], ["B", 0.6163, 0.9206, 0.7674], ["O", 0.0879, 0.0377, 0.6332], ["O", 0.6951, 0.7538, 0.7135], ["O", 0.7796, 0.1864, 0.9607], ["O", 0.9617, 0.059, 0.8257], ["O", 0.0756, 0.5298, 0.7194], ["O", 0.8838, 0.6951, 0.9603], ["O", 0.526, 0.0333, 0.9624], ["O", 0.2164, 0.8866, 0.7411], ["O", 0.7022, 0.9194, 0.7874], ["O", 0.7996, 0.8877, 0.6711], ["B", 0.5974, 0.7389, 0.7329], ["O", 0.168, 0.261, 0.8087], ["O", 0.9188, 0.9256, 0.9659], ["Al", 0.7902, 0.276, 0.8245], ["O", 0.3135, 0.6374, 0.9593], ["B", 0.6235, 0.2308, 0.8558], ["O", 0.9888, 0.1053, 0.7669], ["O", 0.2379, 0.2456, 0.6808], ["O", 0.7013, 0.366, 0.8433], ["O", 0.3307, 0.5593, 0.823], ["O", 0.0582, 0.325, 0.6828], ["Al", 0.3346, 0.4068, 0.8179], ["O", 0.2352, 0.6544, 0.6814], ["O", 0.596, 0.855, 0.742], ["B", 0.7389, 0.7674, 0.6866], ["O", 0.8709, 0.2104, 0.7988], ["B", 0.3848, 0.8166, 0.8439], ["O", 0.8367, 0.2419, 0.7198], ["O", 0.3958, 0.6705, 0.7779], ["O", 0.0236, 0.5147, 0.9638], ["O", 0.4701, 0.7179, 0.6732], ["O", 0.4758, 0.3629, 0.8155], ["B", 0.5489, 0.8254, 0.8811], ["O", 0.0892, 0.2626, 0.8551], ["O", 0.0151, 0.6365, 0.6823], ["B", 0.7716, 0.1966, 0.6952], ["O", 0.642, 0.2268, 0.7956], ["Al", 0.5149, 0.3782, 0.8536], ["O", 0.1588, 0.3171, 0.725], ["O", 0.3618, 0.3905, 0.8581], ["O", 0.7964, 0.3032, 0.6729], ["B", 0.4817, 0.7471, 0.6451], ["O", 0.5516, 0.0003, 0.7703], ["B", 0.1091, 0.3058, 0.9352], ["Al", 0.2219, 0.9674, 0.9415], ["Al", 0.4844, 0.1689, 0.9083], ["O", 0.175, 0.6897, 0.9121], ["O", 0.3349, 0.4304, 0.774], ["Al", 0.0496, 0.7808, 0.7541], ["O", 0.5656, 0.3746, 0.7536], ["O", 0.4674, 0.0186, 0.6325], ["O", 0.5112, 0.2222, 0.8708], ["Al", 0.1732, 0.6618, 0.949], ["B", 0.946, 0.3377, 0.7852], ["O", 0.5451, 0.2061, 0.6668], ["B", 0.058, 0.0303, 0.7646], ["B", 0.1132, 0.6021, 0.6961], ["O", 0.0004, 0.4846, 0.6326], ["O", 0.207, 0.8266, 0.9637], ["O", 0.3102, 0.4858, 0.689], ["O", 0.0361, 0.859, 0.6831], ["B", 0.9938, 0.7428, 0.6987], ["O", 0.1992, 0.1285, 0.759], ["O", 0.8398, 0.6367, 0.632], ["O", 0.0483, 0.8854, 0.9309], ["B", 0.5119, 0.3293, 0.728], ["Al", 0.3287, 0.2973, 0.9421], ["Al", 0.881, 0.3626, 0.9434], ["O", 0.637, 0.1765, 0.9223], ["O", 0.3524, 0.2688, 0.6263], ["B", 0.0689, 0.1873, 0.83], ["Al", 0.9821, 0.3232, 0.65], ["Al", 0.9923, 0.6317, 0.6455], ["O", 0.7055, 0.3395, 0.6307], ["O", 0.5965, 0.7548, 0.9613], ["Al", 0.4595, 0.6231, 0.9431], ["O", 0.1231, 0.3152, 0.6302], ["O", 0.4403, 0.2882, 0.9183], ["Al", 0.1637, 0.2805, 0.7647], ["Al", 0.1982, 0.221, 0.6443], ["O", 0.3694, 0.6703, 0.6288], ["O", 0.0207, 0.6479, 0.7766], ["O", 0.9576, 0.6195, 0.8667], ["O", 0.9998, 0.8956, 0.769], ["B", 0.5439, 0.1036, 0.7825], ["O", 0.6111, 0.8575, 0.6335], ["B", 0.7114, 0.61, 0.6464], ["O", 0.435, 0.4625, 0.9604], ["O", 0.0019, 0.3198, 0.9282], ["Al", 0.3234, 0.8432, 0.8964], ["O", 0.7387, 0.4005, 0.9608], ["O", 0.7292, 0.6487, 0.6736], ["O", 0.944, 0.7085, 0.724], ["O", 0.9309, 0.3515, 0.8498], ["O", 0.4238, 0.1164, 0.7789], ["O", 0.0411, 0.3623, 0.7647], ["O", 0.8914, 0.4838, 0.9167], ["B", 0.6847, 0.2847, 0.6563], ["Al", 0.0303, 0.5603, 0.8905], ["O", 0.4326, 0.5641, 0.9059], ["B", 0.3577, 0.6684, 0.806], ["O", 0.6911, 0.5952, 0.9194], ["Al", 0.8669, 0.0454, 0.7957], ["Al", 0.5348, 0.3049, 0.7871], ["Al", 0.2824, 0.4323, 0.8864], ["O", 0.6937, 0.0657, 0.6852], ["B", 0.4089, 0.569, 0.7644], ["B", 0.043, 0.3557, 0.8603], ["B", 0.6419, 0.1247, 0.9481], ["Al", 0.0155, 0.3544, 0.7255], ["O", 0.4103, 0.1767, 0.7228], ["O", 0.3362, 0.9949, 0.913], ["O", 0.1254, 0.7981, 0.6321], ["O", 0.5001, 0.6061, 0.7421], ["O", 0.6559, 0.8008, 0.8853], ["O", 0.4767, 0.8419, 0.9031], ["Al", 0.3075, 0.0561, 0.7495], ["O", 0.2835, 0.1287, 0.9609], ["B", 0.3349, 0.6129, 0.682]]}, "definitions": "The barrier for holes is the channel's valence edge less the insulator's, and that for electrons is the insulator's conduction edge less the channel's. By our own rule, the glass's valence edge passes over one filled level for every 20 anions, which in oxides usually puts it 0.2 to 0.7 eV under the highest, and with nitrogen can put it further. Its conduction edge passes over up to as many empty levels that are spread over fewer than ten atoms.", "run_times": ["r²SCAN and HSE06 on the channel's crystal (4 atoms): 11 s on 16 vCPUs (Intel Xeon).", "melt, quench and vibrations of the glass with PET-MAD, 6 runs (130 atoms): 977 to 2,703 s each on 4 vCPUs (AMD EPYC, Intel Xeon).", "r²SCAN relaxation of the glass in the DFT code, 6 runs (130 atoms): 220 to 573 s each on 16 vCPUs (AMD EPYC, Intel Xeon).", "levels of the glass in the DFT code, once with HSE06 and twice with dielectric-dependent PBE0, 6 runs (130 atoms): 246 to 554 s each on 16 vCPUs (AMD EPYC, Intel Xeon).", "melt and quench of the insulator on the channel with PET-MAD, 10 runs (312 atoms): 1,243 to 1,884 s each on 16 vCPUs (AMD EPYC).", "r²SCAN relaxation of the stack in the DFT code, 10 runs (402 atoms): 347 to 809 s each on 16 vCPUs (AMD EPYC, Intel Xeon)."]}